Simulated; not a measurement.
{"formula": "Hf3CTe", "space_group": "Cmcm", "property": "Bader charges", "method": {"name": "r²SCAN, with Bader's analysis of the density", "program": "our DFT code", "known_error": "In our tests on over 100 crystals, our DFT code's and VASP's mean charges of an element differed by 0.01 e in the median, and by about 0.3 e at most, in perchlorates, where our DFT code's match a calculation with all the electrons."}, "notes": ["Sites are numbered by element in the order of the structure's list, and are given only where an element's atoms differ by 0.05 e or more.", "A Bader charge is not an oxidation state: in a salt it's usually smaller, and in an alloy it also counts how the atoms share the space.", "Our own script averages the atoms' charges, and gives any maximum of the density on a bond between two like atoms of a non-metal or metalloid to those atoms.", "Electrons between the atoms, as in an electride, count as an atom's unless the density has a maximum there.", "The values leave out spin–orbit coupling."], "values": {"mean_charges_e": {"Hf": 1.31, "C": -2.31, "Te": -1.61}, "charges_of_unlike_sites_e": {"Hf1": 1.39, "Hf2": 1.27}, "mean_basin_volumes_Å3": {"Hf": 15.6, "C": 14.6, "Te": 29.1}}, "structure": {"cell": {"a": 3.471, "b": 11.883, "c": 8.779}, "sites": [["Hf", "4c", 0, 0.0451, 0.25], ["Hf", "8f", 0, 0.3776, 0.0531], ["C", "4a", 0, 0, 0], ["Te", "4c", 0, 0.7396, 0.25]], "relaxed_in": "r²SCAN", "starting_structure": "a calculated one from the Alexandria database"}, "ground_state": {"method": "r²SCAN", "program": "our DFT code", "energy_above_hull_meV_per_atom": 51, "magnetic_order": "none"}, "run_times": {"this_property": ["Our DFT code, r²SCAN single point with Bader charges (10 atoms, 576 k-points): 58 s on 4 vCPUs (Intel Xeon)."]}}